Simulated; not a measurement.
{"material": "amorphous SiO₂/largely crystalline HfO₂ with an oxide layer of Be, at 10.9×10¹⁴ cations/cm²", "family": "thinner and thicker dipole layers between amorphous silica and largely crystalline hafnia", "design": {"dopant": "Be", "codopant": null, "share": 50, "cations": 12}, "added_cations_1e14_per_cm2": {"Be": 10.88}, "method": "Learned potentials made this structure. NEP89 quenched the two films, and PET-MAD relaxed them, and then, with every mass set to 25 u, melted the middle of the stack at 5000 K, held it at 3200 K for 4.5 ps, cooled it to 1400 K in 9 ps and then to 100 K, and relaxed it. r²SCAN at 500 eV (PAW, Γ point, dipole correction) then relaxed it for up to 12 steps, towards 0.12 eV/Å. Atoms tagged 0 stayed where the potentials put them, and those tagged 2 moved as one body. The undoped stacks' and crystalline oxides' values were calculated beforehand in the DFT code, with the same PAW files. A threshold shift is the vacuum step of a blank, which is the same stack with a layer of HfO₂, less this stack's. The blank's layer has as many cations as this one. What HSE06 adds to the blank is taken from a blank with eight. No cell was tested for whether bonds still join the silica to the hafnia.", "check_against_measurements": "At this dose the method failed its check. With La, Al and Y, mean shifts from the blank were 0.37 V off, where predicting no shift gives 0.29, though the three came out in the measured order. From the stack with no layer, which wasn't the check's zero, they were 0.20 V off. The measured values were interpolated or scaled from other doses, and the other elements and quantities are unchecked at this one. No measured shift was compared for Be.", "limits": "There is no silicon channel, gate metal or fixed charge, and the layer was put at the interface by hand. The potentials have no explicit long-range electrostatics. PET-MAD's energies favour large dipoles more than r²SCAN's do, so it probably exaggerates differences between layers. The slab's free faces can set its gap. The melt's height is fixed by an assumed volume for each oxide, which the added thickness mostly repeats.", "note": "This is one small glass. Its step scatters from glass to glass by 0.6 to 1.2 V, depending on the layer, so only the mean of many is a prediction. A state's shares are as the DFT code divides it among the atoms, and another division would give other shares.", "zero_of_the_shifts": "The blank only adds HfO₂ to HfO₂, which should shift nothing, yet its vacuum step lies 0.41 ± 0.05 V from that of the stack with no layer, for an unknown cause. So the zero of these shifts is unsure by about that much, and those from the blank were mostly more negative than the measured ones. This layer's mean shift is negative from the blank and positive from the stack with no layer, so the calculation doesn't show which way it moves a threshold.", "threshold_shift_of_all_cells_V": {"mean": -0.054, "standard_error": 0.084, "cells": 128, "mean_from_the_stack_with_no_layer": 0.356}, "r2SCAN": {"vacuum_step_hafnia_less_silica_eV": -2.16, "slab_gap_eV": 3.529, "highest_filled_state_shares": {"Si": 0.04, "O": 0.96, "Hf": 0.0, "Be": 0.0}, "lowest_empty_state_shares": {"Si": 0.0, "O": 0.45, "Hf": 0.55, "Be": 0.0}, "threshold_shift_V": 0.167, "largest_force_left_eV_per_angstrom": 0.092, "dopants": {"Be": {"effective_coordination_number": 3.22, "oxygen_bond_angstrom": 1.579, "share_of_its_oxygens_on_Si": 0.42, "share_of_its_oxygens_on_Hf": 0.65}}, "Si_O_Si_bridges": 40, "oxygens_on_one_Si": 17, "O_O_bonds": 0}, "structure_from_the_learned_potentials": {"cell_angstrom": [10.5, 10.5, 28.0], "elements": "Si Si Si O O Si O Si O O O O O Si O Si O Si O O O Si O O Si O O O O O Si Si Si O Si Si O Si O O O O Si O Si O O O O O Si Si O O O Si Si O O O Si O O Si O O O O O O O O O O Hf O Hf Hf Hf O O Hf O O O O O O Hf Hf O Hf Hf O O Hf Hf O O Hf Hf Hf O O O Hf O Hf O Hf Hf O O O O O Hf O O Hf O O O O O O O O O O Hf O O O O O Hf O O Hf O O O Hf Be Be O Be O O Be O Be O O O Be O Be O O Be O Be Be Be O Be", "tags": "011111111000010101011101111100100011001111100111110000000001000010010111211122221121122112212122121221212111221211121122111121211211222121222221111111111111111111111111", "positions_angstrom": [[6.223, 4.49, 6.448], [5.842, 4.462, 9.455], [8.16, 2.618, 10.473], [3.589, 2.752, 12.081], [7.888, 6.822, 17.042], [1.024, 5.627, 10.922], [0.798, 4.926, 9.479], [2.488, 7.412, 14.669], [9.804, 3.736, 14.13], [4.187, 0.811, 5.798], [7.568, 8.087, 5.899], [6.368, 3.982, 7.976], [7.666, 4.291, 5.7], [7.114, 9.884, 14.367], [9.73, 7.758, 7.38], [4.539, 1.469, 11.869], [4.166, 2.169, 7.992], [0.439, 9.329, 13.456], [9.373, 4.705, 7.635], [8.489, 2.933, 12.068], [3.792, 0.267, 12.708], [2.465, 9.977, 12.31], [4.89, 8.663, 6.253], [2.085, 6.268, 15.879], [7.845, 7.054, 15.397], [3.696, 7.765, 9.28], [5.882, 6.039, 9.743], [6.323, 9.223, 10.269], [3.679, 10.112, 8.091], [10.27, 10.38, 7.108], [7.24, 10.269, 9.338], [9.988, 9.17, 8.122], [6.169, 7.696, 6.708], [6.127, 0.39, 8.273], [5.366, 7.606, 9.71], [3.778, 4.252, 11.49], [9.416, 6.224, 5.351], [9.2, 7.764, 5.846], [9.48, 3.101, 9.707], [2.286, 4.895, 11.575], [5.707, 10.269, 15.202], [10.22, 5.436, 11.982], [2.171, 8.348, 9.719], [8.571, 9.499, 8.799], [10.389, 3.931, 8.647], [9.145, 6.482, 14.546], [7.819, 1.07, 10.158], [6.896, 3.61, 10.343], [1.381, 7.162, 10.544], [9.968, 8.349, 12.693], [9.216, 4.729, 6.004], [3.746, 9.859, 6.471], [6.428, 7.874, 8.332], [5.076, 3.48, 5.843], [2.205, 9.547, 5.93], [0.645, 10.102, 5.775], [0.906, 2.618, 6.105], [0.977, 9.071, 8.742], [0.717, 1.18, 5.303], [4.343, 4.055, 9.959], [3.995, 2.358, 6.372], [5.842, 6.102, 6.41], [2.51, 2.918, 5.979], [4.596, 0.791, 8.754], [4.471, 0.97, 10.321], [0.59, 2.769, 7.725], [10.373, 3.712, 5.428], [2.523, 9.509, 10.792], [10.183, 8.895, 5.08], [4.568, 1.103, 16.979], [6.023, 1.717, 12.326], [1.123, 6.633, 13.838], [9.857, 4.61, 21.098], [7.774, 4.291, 16.173], [8.399, 2.448, 15.291], [3.284, 6.447, 18.159], [1.108, 0.476, 21.391], [6.357, 8.384, 22.488], [2.853, 3.137, 22.49], [6.357, 9.858, 21.099], [1.698, 1.234, 16.698], [9.674, 1.632, 18.649], [6.357, 1.885, 20.906], [2.803, 9.869, 17.993], [1.422, 3.825, 15.959], [4.605, 1.841, 22.863], [1.107, 1.846, 22.863], [8.101, 2.978, 18.797], [6.343, 1.507, 18.575], [9.857, 3.139, 22.491], [2.858, 9.86, 21.105], [9.792, 6.925, 18.64], [6.354, 3.136, 22.49], [1.022, 5.866, 19.297], [1.107, 7.094, 22.864], [9.86, 8.388, 22.492], [4.574, 9.407, 16.87], [2.857, 1.888, 20.905], [4.65, 8.511, 18.884], [4.607, 0.474, 21.39], [4.605, 5.722, 21.384], [2.922, 1.465, 18.487], [6.36, 7.134, 20.901], [5.702, 5.932, 18.617], [8.103, 1.841, 22.862], [0.991, 9.83, 16.793], [6.569, 6.173, 14.768], [1.885, 5.136, 17.557], [8.108, 7.091, 22.857], [1.106, 5.727, 21.388], [6.586, 7.756, 18.702], [1.103, 4.288, 22.917], [0.823, 8.29, 18.198], [8.222, 5.806, 19.323], [4.764, 5.15, 12.356], [4.606, 4.282, 22.912], [0.259, 5.274, 15.122], [9.635, 10.393, 17.52], [9.863, 1.89, 20.907], [2.858, 8.386, 22.49], [5.185, 7.492, 16.546], [4.613, 0.798, 19.379], [0.998, 0.154, 12.65], [3.031, 3.476, 18.041], [8.105, 4.283, 22.913], [9.891, 2.436, 16.749], [9.859, 9.86, 21.104], [8.075, 0.536, 19.285], [5.088, 7.676, 11.498], [6.356, 4.608, 21.098], [2.704, 8.068, 19.071], [7.01, 1.696, 16.598], [4.608, 7.089, 22.857], [2.856, 7.137, 20.904], [9.868, 7.14, 20.904], [5.596, 3.35, 18.226], [8.106, 5.722, 21.386], [1.067, 1.009, 19.25], [2.854, 4.61, 21.102], [8.107, 0.472, 21.39], [4.609, 9.531, 22.915], [8.106, 9.532, 22.916], [1.109, 9.536, 22.92], [7.208, 4.603, 18.036], [4.689, 6.226, 17.442], [0.886, 2.462, 16.298], [10.356, 5.668, 17.079], [5.04, 6.396, 15.316], [6.74, 9.368, 12.934], [4.693, 5.028, 16.359], [9.529, 4.013, 12.635], [8.476, 8.455, 18.982], [5.733, 1.102, 15.978], [6.938, 3.387, 14.126], [2.747, 8.698, 15.787], [7.764, 8.642, 15.202], [8.272, 9.803, 18.197], [8.103, 0.685, 14.393], [4.437, 3.862, 17.362], [6.586, 9.692, 17.784], [3.995, 6.938, 14.123], [4.642, 6.626, 12.615], [2.121, 8.71, 13.357], [6.853, 4.64, 14.964], [10.151, 6.892, 13.098], [6.057, 8.866, 11.764], [0.197, 9.53, 15.018], [7.005, 2.74, 12.77]]}, "structure_after_r2SCAN": {"cell_angstrom": [10.5, 10.5, 28.0], "elements": "Si Si Si O O Si O Si O O O O O Si O Si O Si O O O Si O O Si O O O O O Si Si Si O Si Si O Si O O O O Si O Si O O O O O Si Si O O O Si Si O O O Si O O Si O O O O O O O O O O Hf O Hf Hf Hf O O Hf O O O O O O Hf Hf O Hf Hf O O Hf Hf O O Hf Hf Hf O O O Hf O Hf O Hf Hf O O O O O Hf O O Hf O O O O O O O O O O Hf O O O O O Hf O O Hf O O O Hf Be Be O Be O O Be O Be O O O Be O Be O O Be O Be Be Be O Be", "tags": "011111111000010101011101111100100011001111100111110000000001000010010111211122221121122112212122121221212111221211121122111121211211222121222221111111111111111111111111", "positions_angstrom": [[6.223, 4.49, 6.448], [5.897, 4.455, 9.461], [8.217, 2.636, 10.496], [3.672, 2.712, 12.129], [8.289, 6.674, 17.003], [1.128, 5.611, 10.881], [0.825, 4.939, 9.442], [2.874, 7.339, 14.647], [10.18, 3.614, 14.075], [4.187, 0.811, 5.798], [7.568, 8.087, 5.899], [6.368, 3.982, 7.976], [7.666, 4.291, 5.7], [7.535, 9.739, 14.271], [9.73, 7.758, 7.38], [4.656, 1.457, 11.871], [4.166, 2.169, 7.992], [0.724, 9.169, 13.573], [9.373, 4.705, 7.635], [8.611, 2.919, 12.09], [3.987, 0.207, 12.706], [2.649, 9.925, 12.339], [4.89, 8.663, 6.253], [2.512, 6.223, 15.876], [8.222, 6.884, 15.364], [3.73, 7.803, 9.32], [5.854, 6.031, 9.713], [6.348, 9.254, 10.262], [3.679, 10.112, 8.091], [10.27, 10.38, 7.108], [7.254, 10.299, 9.329], [9.988, 9.17, 8.122], [6.169, 7.696, 6.708], [6.127, 0.39, 8.273], [5.397, 7.616, 9.707], [3.874, 4.192, 11.481], [9.416, 6.224, 5.351], [9.2, 7.764, 5.846], [9.545, 3.098, 9.736], [2.399, 4.86, 11.494], [6.194, 10.177, 15.178], [10.39, 5.399, 12.006], [2.193, 8.374, 9.725], [8.571, 9.499, 8.799], [10.389, 3.931, 8.647], [9.539, 6.308, 14.565], [7.84, 1.101, 10.146], [7.012, 3.688, 10.351], [1.446, 7.16, 10.543], [10.232, 8.231, 12.795], [9.216, 4.729, 6.004], [3.746, 9.859, 6.471], [6.428, 7.874, 8.332], [5.076, 3.48, 5.843], [2.205, 9.547, 5.93], [0.645, 10.102, 5.775], [0.906, 2.618, 6.105], [0.977, 9.071, 8.742], [0.717, 1.18, 5.303], [4.431, 3.954, 9.964], [3.995, 2.358, 6.372], [5.842, 6.102, 6.41], [2.51, 2.918, 5.979], [4.596, 0.791, 8.754], [4.519, 0.983, 10.324], [0.59, 2.769, 7.725], [10.373, 3.712, 5.428], [2.532, 9.541, 10.803], [10.183, 8.895, 5.08], [5.129, 1.014, 16.966], [6.144, 1.719, 12.311], [1.487, 6.509, 13.846], [10.504, 4.471, 21.094], [8.299, 4.138, 16.15], [8.906, 2.273, 15.231], [3.829, 6.362, 18.159], [1.755, 0.336, 21.387], [7.004, 8.244, 22.484], [3.5, 2.998, 22.486], [7.004, 9.718, 21.095], [2.26, 1.118, 16.682], [10.29, 1.496, 18.602], [7.003, 1.746, 20.901], [3.43, 9.752, 17.978], [1.929, 3.719, 15.912], [5.252, 1.701, 22.859], [1.754, 1.706, 22.859], [8.717, 2.854, 18.76], [6.96, 1.38, 18.558], [10.504, 3.0, 22.486], [3.505, 9.721, 21.101], [10.445, 6.794, 18.683], [7.001, 2.996, 22.486], [1.631, 5.684, 19.296], [1.754, 6.954, 22.86], [10.507, 8.249, 22.488], [5.156, 9.29, 16.838], [3.504, 1.748, 20.901], [5.266, 8.386, 18.883], [5.254, 0.334, 21.386], [5.251, 5.583, 21.38], [3.541, 1.348, 18.454], [7.007, 6.994, 20.897], [6.262, 5.809, 18.611], [8.75, 1.701, 22.858], [1.596, 9.694, 16.812], [6.963, 5.964, 14.752], [2.464, 5.035, 17.491], [8.755, 6.951, 22.853], [1.753, 5.588, 21.384], [7.196, 7.627, 18.697], [1.75, 4.148, 22.913], [1.445, 8.182, 18.254], [8.831, 5.694, 19.312], [4.883, 5.082, 12.32], [5.252, 4.142, 22.907], [0.692, 5.132, 15.119], [10.229, 10.261, 17.542], [10.51, 1.75, 20.903], [3.504, 8.247, 22.486], [5.653, 7.371, 16.496], [5.235, 0.682, 19.374], [1.21, 0.06, 12.843], [3.591, 3.358, 18.026], [8.752, 4.144, 22.909], [10.434, 2.267, 16.658], [10.506, 9.721, 21.1], [8.692, 0.406, 19.282], [5.232, 7.65, 11.507], [7.003, 4.468, 21.094], [3.334, 7.982, 19.101], [7.597, 1.51, 16.595], [5.255, 6.949, 22.853], [3.502, 6.998, 20.899], [10.514, 7.0, 20.9], [6.196, 3.229, 18.182], [8.752, 5.583, 21.382], [1.688, 0.877, 19.236], [3.501, 4.47, 21.098], [8.754, 0.333, 21.386], [5.256, 9.391, 22.911], [8.752, 9.393, 22.912], [1.756, 9.396, 22.916], [7.808, 4.488, 18.024], [5.223, 6.127, 17.451], [1.439, 2.329, 16.241], [10.882, 5.549, 17.104], [5.436, 6.267, 15.285], [7.052, 9.277, 12.853], [5.104, 4.927, 16.378], [9.746, 3.964, 12.622], [9.093, 8.316, 18.944], [6.285, 1.003, 15.963], [7.223, 3.128, 14.268], [3.216, 8.63, 15.745], [8.127, 8.455, 15.083], [8.872, 9.678, 18.198], [8.564, 0.512, 14.297], [4.99, 3.744, 17.375], [7.184, 9.56, 17.772], [4.379, 6.858, 14.116], [4.867, 6.554, 12.585], [2.425, 8.599, 13.343], [7.271, 4.444, 15.016], [10.425, 6.758, 13.157], [6.222, 8.83, 11.745], [0.607, 9.248, 15.157], [7.2, 2.61, 12.854]]}, "run_times": ["melt and quench of 2 cells with the learned potential PET-MAD, 64 runs (168 atoms): 2,757 to 4,748 s each on 4 vCPUs (AMD EPYC, Intel Xeon).", "r²SCAN relaxation, 128 runs (168 atoms): 110 to 756 s each on 16 vCPUs (AMD EPYC, Intel Xeon).", "HSE06 single point, 4 runs (168 atoms): 396 to 638 s each on 16 vCPUs (AMD EPYC, Intel Xeon)."]}